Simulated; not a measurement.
{"formula": "HfS3", "space_group": "P2_1/m", "property": "pair of antisites", "of": {"defect": "Hf and S on each other's sites", "ends_as": "another defect, in which an exchanged atom lies far from the site that it was given", "charge": 0}, "method": {"name": "r²SCAN+rVV10 supercell, relaxed in a fixed cell", "program": "dft", "known_error": "It wasn't checked against measurement; in seven tests a larger cell changed it by up to 0.34 eV, and may change it by more where the two atoms aren't neighbours or leave their sites."}, "notes": ["Two nearby atoms of unlike elements, from among Hf and S, were exchanged in a supercell of 64 atoms that repeats every 11.5 Å, and all atoms were relaxed in the fixed cell.", "Only the neutral defect was calculated, though in a crystal with a gap a charged one may cost less.", "An element's sites are numbered in the order in which the structure lists them.", "The values leave out spin–orbit coupling.", "The remaining notes are on the crystal's structure and ground state.", "The gap in r²SCAN+rVV10 is typically 20 to 30% too narrow, by our tests."], "caution": "Some of these results are doubtful; see the notes after them.", "values": {"energy_to_exchange_two_nearby_atoms_eV": 4.37}, "structure": {"cell": {"a": 5.104, "b": 3.596, "c": 8.987, "beta": 97.43}, "sites": [["Hf", "2e", 0.2149, 0.25, 0.3453], ["S", "2e", 0.0302, 0.25, 0.8277], ["S", "2e", 0.6233, 0.25, 0.8301], ["S", "2e", 0.7377, 0.25, 0.4466]], "relaxed_in": "r²SCAN+rVV10", "starting_structure": "a calculated one from the Materials Project"}, "ground_state": {"method": "r²SCAN+rVV10", "program": "dft", "energy_above_hull_meV_per_atom": 0, "magnetic_order": "none"}, "notes_on_the_results": {"notes": ["The cheapest pair is Hf–S2 (2.60 Å), whose exchange takes 4.37 eV.", "The exchanged S ends 1.1 Å and the exchanged Hf ends 1.7 Å from the site that it was given, so the energy is that of what the swap turns into, and not of a plain pair of antisites. The distances that shorten by 0.4 Å or more, to under 3.6 Å, are 2 Hf–S from 3.60 to 2.48 Å, 1 Hf–S from 3.41 to 2.47 Å, 1 Hf–S from 3.02 to 2.61 Å, 1 S–S from 2.58 to 2.10 Å, 1 Hf–Hf from 4.72 to 3.59 Å, 1 Hf–S from 4.70 to 2.98 Å and 6 more, which may include new bonds. Besides, 2 S and 1 Hf move by 1.1 to 2.1 Å.", "The crystal's gap in r²SCAN+rVV10 is 1.42 eV, and the swap leaves 2.0 electrons in it, about 0.5 eV above the valence band. Further filled levels lie up to about 0.3 eV above the valence band.", "A learned potential (PET-OMat) gave DFT its first guesses, and found no other low minimum by pushing the atoms around this pair, leaving aside any in which it goes back. Also relaxed: Hf–S1 (2.59 Å) from its first guess, 0.17 eV higher; Hf–S1 (2.59 Å) from a pushed guess, 0.64 eV higher. Further pairs were relaxed only with that potential, which puts Hf–S3 (2.58 Å) and Hf–S3 (2.71 Å) higher, though it can misrank them. The relaxation kept any symmetry that the pair has, which may be all that stops its atoms from going back."]}, "run_times": {"this_property": ["The learned potential PET-OMat, relaxations of a supercell with an antisite pair (64 atoms, 4 defect positions): 66 s on 16 vCPUs (AMD EPYC).", "r²SCAN+rVV10 relaxation in a fixed cell, 4 runs (64 atoms, 9 k-points): from 4.2 min (5 steps) to 32 min (14 steps) on 16 vCPUs, summing to 48 min.", "r²SCAN+rVV10 single point, 7 runs (64 atoms): from 1.7 min (16 k-points) to 4.8 min (9 k-points, spin-polarised) on 16 vCPUs, summing to 24 min.", "r²SCAN+rVV10 single point, 2 runs (8 atoms): 9 s (72 k-points) and 11 s (128 k-points) on 4 vCPUs (Intel Xeon).", "Together these used 20 vCPU-hours.", "Its runs, timed or not, include those on the perfect crystal."]}}